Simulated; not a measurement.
{"formula": "Fe2V2O7", "space_group": "C2/m", "property": "Bader charges", "method": {"name": "r²SCAN+U (U = 2.5 eV on Fe and 1 eV on V), with Bader's analysis of the density", "program": "our DFT code", "known_error": "In our tests on over 100 crystals, our DFT code's and VASP's mean charges of an element differed by 0.01 e in the median, and by about 0.3 e at most, in perchlorates, where our DFT code's match a calculation with all the electrons."}, "notes": ["Sites are numbered by element in the order of the structure's list, and are given only where an element's atoms differ by 0.05 e or more.", "A Bader charge is not an oxidation state: in a salt it's usually smaller, and in an alloy it also counts how the atoms share the space.", "Our own script averages the atoms' charges, and gives any maximum of the density on a bond between two like atoms of a non-metal or metalloid to those atoms.", "The remaining notes are on the crystal's structure and ground state.", "In our tests on oxides, the gap in r²SCAN with a U missed measured ones by 0.5 eV on average, and was about as often too wide as too narrow.", "r²SCAN+U can choose the wrong magnetic order, or give one to a crystal that really has none."], "values": {"mean_charges_e": {"Fe": 1.57, "V": 2.32, "O": -1.11}, "charges_of_unlike_sites_e": {"O1": -1.04, "O2": -1.15, "O3": -1.11}, "mean_basin_volumes_Å3": {"Fe": 10.1, "V": 7.0, "O": 14.4}}, "structure": {"cell": {"a": 6.408, "b": 8.749, "c": 4.922, "beta": 101.19}, "sites": [["Fe", "4g", 0, 0.3108, 0], ["V", "4i", 0.247, 0, 0.3979], ["O", "2c", 0, 0, 0.5], ["O", "4i", 0.4163, 0, 0.7199], ["O", "8j", 0.2367, 0.1638, 0.2062]], "relaxed_in": "r²SCAN+U (U = 2.5 eV on Fe and 1 eV on V)", "starting_structure": "a calculated one from the Open Quantum Materials Database"}, "ground_state": {"method": "r²SCAN+U", "program": "our DFT code", "energy_above_hull_meV_per_atom": 33, "magnetic_order": "antiferromagnetic"}, "run_times": {"this_property": ["Our DFT code, r²SCAN+U single point with Bader charges (22 atoms, 144 k-points, spin-polarised): 26 s on 16 vCPUs (AMD EPYC)."]}}